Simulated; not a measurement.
{"formula": "Na2Cu(CO3)(SO4)", "space_group": "P2_1/m", "property": "band gap", "method": {"name": "HSE06, without phonons or spin–orbit coupling", "program": "dft", "known_error": "In our tests on nine magnetic oxides of copper, HSE06's gap was always wider than the measured one, by 1.4 eV on average."}, "notes": ["The least direct gap is taken within one spin.", "HSE06's band edges were sought on its k-mesh, at points where the ground state's bands lie at or near their edges, and where its own levels pointed to a narrower gap. So a place that symmetry doesn't fix is usually taken from those bands, and is only rough.", "Excitations within a partly filled d shell can absorb light far below this gap.", "Coordinates of k are in the reciprocal axes of the conventional cell.", "The remaining notes are on the crystal's structure and ground state.", "r²SCAN can choose the wrong magnetic order, or give one to a crystal that really has none."], "caution": "The crystal's structure or ground state is in some doubt; see the notes after the results.", "structure": {"cell": {"a": 4.997, "b": 7.162, "c": 8.547, "beta": 91.78}, "sites": [["Na", "4f", 0.2439, -0.0027, 0.2712], ["Cu", "2e", 0.7864, 0.25, 0.1409], ["C", "2e", 0.7279, 0.25, 0.4174], ["S", "2e", 0.2838, 0.25, 0.9075], ["O", "2e", 0.1606, 0.25, 0.0648], ["O", "2e", 0.5306, 0.25, 0.3133], ["O", "2e", 0.5845, 0.25, 0.9361], ["O", "2e", 0.6955, 0.25, 0.561], ["O", "2e", 0.9605, 0.25, 0.3533], ["O", "4f", 0.207, 0.081, 0.8209]], "relaxed_in": "r²SCAN", "starting_structure": "a calculated one from the Materials Project"}, "values": {"band_gap_eV": 3.68, "gap_type": "between opposite spins", "valence_top_at": "Γ", "conduction_bottom_at": "near k = (0.21, 0.01, 0.08)", "least_direct_gap_eV": 4.14, "least_direct_gap_at": "zone-boundary point k = (0, 0.5, 0.5)", "sizes_of_the_largest_moments_within_atomic_spheres_μB": {"Cu": 0.71}}, "ground_state": {"method": "r²SCAN", "program": "dft", "energy_above_hull_meV_per_atom": 32, "band_gap_eV": 1.51, "magnetic_order": "ferromagnetic", "kind_of_order_is_decided_in_this_method": false}, "notes_on_the_results": {"notes": ["The valence top is in the majority spin, and the conduction bottom in the other.", "At their nearest, the two edges' k-points lie 0.27 Å⁻¹ apart.", "The remaining notes are on the crystal's structure and ground state.", "The magnetic order is undecided, since the lowest states are too close to rank with confidence."]}, "run_times": {"this_property": ["HSE06 single point with band energies (24 atoms, 30 k-points, bands at 7 k-points, spin-polarised): 80 s on 16 vCPUs (Intel Xeon)."]}}